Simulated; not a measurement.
{"formula": "HBO2", "space_group": "P2_1/c", "property": "Seebeck coefficient against doping and temperature", "of": {"carriers": "electrons"}, "method": {"name": "Boltzmann equation at a constant relaxation time, on HSE06's bands with spin–orbit coupling, as our own script fitted them to its levels and r²SCAN's", "program": "The DFT code and BoltzTraP2 26.3.1", "known_error": "In our only tests with gaps over 1 eV in r²SCAN, on three oxides and TiCoSb, whose gaps reach 2.2 eV, it fell short of all 14 measured coefficients, typically by a third. Our checks add no k-points between the lines that a note describes, so a value can occasionally be off by several times what they show, above all where many bands cross near an edge, as in a supercell."}, "notes": ["Each mass is that of one parabolic band with as many electrons and the same conductivity or Seebeck coefficient.", "The values without an axis are for grains of all orientations side by side. In so low a symmetry the axes are the conductivity's principal ones, which are found anew at each doping and temperature.", "While one sign of carrier conducts, the coefficient depends on how the relaxation time changes with energy, and not on its length. The second set of values has scattering in proportion to the density of states, which in doped crystals missed measurements by more, nearly always falling short, and sometimes had the wrong sign.", "Doping only moves the Fermi level in the static crystal's bands, which is crude at 10²¹ per cm³. Phonon drag and polarons are left out, and whether the crystal can be so doped or so heated isn't calculated.", "The remaining notes are on the crystal's structure and ground state.", "The gap in r²SCAN+rVV10 is typically 20 to 30% too narrow, by our tests."], "structure": {"cell": {"a": 6.716, "b": 8.848, "c": 6.809, "beta": 94.88}, "sites": [["H", "4e", 0.0672, 0.1327, 0.455], ["H", "4e", 0.1248, 0.1322, 0.0036], ["H", "4e", 0.3147, 0.0428, 0.9177], ["B", "4e", 0.1705, 0.6633, 0.9035], ["B", "4e", 0.3293, 0.0434, 0.2335], ["B", "4e", 0.4793, 0.7099, 0.7642], ["O", "4e", 0.0152, 0.7169, 1.0007], ["O", "4e", 0.183, 0.5132, 0.8604], ["O", "4e", 0.219, 0.0449, 0.0225], ["O", "4e", 0.3165, 0.7378, 0.3552], ["O", "4e", 0.3771, 0.1956, 0.2887], ["O", "4e", 0.497, 0.5587, 0.722]], "relaxed_in": "r²SCAN+rVV10", "starting_structure": "a measured one from the Crystallography Open Database"}, "values": {"net_doping_per_cm3": [1e+18, 1e+19, 1e+20, 1e+21], "seebeck_coefficient_microvolt_per_K": {"300 K": [-421, -229, -79, -38], "600 K": [-519, -324, -153, -74], "900 K": [-594, -398, -218, -105]}, "seebeck_coefficient_with_scattering_by_density_of_states_microvolt_per_K": {"300 K": [-376, -187, -47, 0], "600 K": [-459, -263, -84, 2], "900 K": [-510, -312, -124, -9]}, "seebeck_coefficient_by_axis_microvolt_per_K": {"best conducting": {"300 K": [-422, -229, -79, -43], "600 K": [-521, -325, -156, -84], "900 K": [-601, -405, -228, -119]}, "second": {"300 K": [-420, -228, -78, -41], "600 K": [-517, -321, -148, -74], "900 K": [-584, -387, -204, -100]}, "third": {"300 K": [-421, -229, -79, -24], "600 K": [-520, -324, -154, -55], "900 K": [-595, -399, -219, -84]}}, "conductivity_over_relaxation_time_1e18_per_ohm_m_s": {"300 K": [0.049, 0.49, 4.8, 29], "600 K": [0.047, 0.47, 4.4, 28], "900 K": [0.042, 0.41, 3.9, 27]}, "conductivity_over_relaxation_time_by_axis_1e18_per_ohm_m_s": {"best conducting": {"300 K": [0.06, 0.59, 5.8, 41], "600 K": [0.057, 0.57, 5.4, 40], "900 K": [0.051, 0.51, 4.9, 38]}, "second": {"300 K": [0.046, 0.46, 4.4, 27], "600 K": [0.043, 0.43, 4.0, 26], "900 K": [0.037, 0.37, 3.4, 24]}, "third": {"300 K": [0.043, 0.42, 4.1, 20], "600 K": [0.041, 0.4, 3.8, 20], "900 K": [0.036, 0.36, 3.4, 19]}}, "fermi_level_above_the_conduction_band_bottom_eV": {"300 K": [-0.06, 0.01, 0.13, 0.38], "600 K": [-0.18, -0.06, 0.11, 0.37], "900 K": [-0.33, -0.15, 0.06, 0.35]}, "conductivity_mass_in_electron_masses": {"300 K": [0.57, 0.57, 0.59, 0.97], "600 K": [0.6, 0.6, 0.64, 0.99], "900 K": [0.68, 0.68, 0.72, 1.0]}, "seebeck_mass_in_electron_masses": {"300 K": [0.57, 0.57, 0.59, 1.3], "600 K": [0.61, 0.62, 0.68, 1.3], "900 K": [0.73, 0.73, 0.8, 1.3]}, "highest_power_factor_over_relaxation_time_1e10_W_per_m_K2_s": {"300 K": 4.2, "600 K": 16, "900 K": 30}, "doping_at_that_power_factor_per_cm3": {"300 K": 1e+21, "600 K": 1e+21, "900 K": 1e+21}, "seebeck_coefficient_at_that_power_factor_microvolt_per_K": {"300 K": -38, "600 K": -74, "900 K": -105}, "with_a_coefficient_of_at_least_100_microvolt_per_K": {"highest_power_factor_over_relaxation_time_1e10_W_per_m_K2_s": {"300 K": 3.2, "600 K": 13}, "doping_at_that_power_factor_per_cm3": {"300 K": 4e+19, "600 K": 3e+20}, "seebeck_coefficient_at_that_power_factor_microvolt_per_K": {"300 K": -133, "600 K": -101}}, "gap_of_these_bands_eV": 8.53}, "ground_state": {"method": "r²SCAN+rVV10", "program": "dft", "energy_above_hull_meV_per_atom": 0, "magnetic_order": "none"}, "notes_on_the_results": {"notes": ["The bands are r²SCAN's, corrected by a fit to HSE06's own levels at 36 k-points. Near the edges the fit misses a point that is left out of it by about 5 meV, on average.", "The bands have a gap of 8.53 eV, against a gap of 7.28 eV in r²SCAN with spin–orbit coupling.", "Within 0.3 eV of their bottom, the conduction bands have minima at Γ (one valley) and at the zone-boundary point k = (0.5, 0, 0) (one valley, 0.24 eV higher). Here k is in the reciprocal axes of the conventional cell. Valleys with a barrier of under 15 meV between them count as one. Where two bands cross, the interpolation can make the crossing look like a valley.", "The sums count the calculated bands' states within 1.2 eV of the band edges, with BoltzTraP2's limit on the Fermi function's argument (fd._FD_XMAX) set to 60. For the second set, our script finds the mean squared velocity at each energy in bins of 0.005 meV, on up to eight randomly shifted k-meshes.", "BoltzTraP2 interpolated the bands from 375 k-points that symmetry leaves distinct, and misses further points near the edges by about 1 meV. The crystal's lattice planes lie up to 8.8 Å apart, so each k-point near a band edge was put on a line of 12 across the zone, at right angles to those planes. As a check, the sums were repeated with lines of half as many, and with a Fourier series that is smoother from one line to the next, each time with other random shifts. That changes the given tables of Seebeck coefficients and conductivities by 5% or less, with a coefficient's size taken as at least 86 μV/K and at most 500.", "The highest power factor is sought among the dopings of 10¹⁷ to 10²¹ per cm³ that give the coefficient the carriers' own sign, and leave the Fermi level within 0.5 eV of the gap. At 300, 600 and 900 K it is still rising at one of those limits. At 300 and 600 K its coefficient is under 100 μV/K in size, so the carriers' own conduction of heat would leave a poor thermoelectric.", "The remaining notes are on the crystal's structure and ground state.", "Its volume ends 5% smaller than in the measured structure from which it began. The calculation leaves out thermal and zero-point expansion."]}, "run_times": {"this_property": ["r²SCAN single point (48 atoms, 24 k-points): 20 s on 4 vCPUs (AMD EPYC).", "r²SCAN single point (48 atoms, 96 k-points): 14 s on 16 vCPUs (AMD EPYC).", "r²SCAN single point with band energies, 2 runs (48 atoms, 24 k-points): 9 s (bands at 22 k-points) and 16 s (bands at 69 k-points) on 16 vCPUs (AMD EPYC).", "r²SCAN+SOC single point with band energies, 5 runs (48 atoms, 24 k-points): from 22 s (bands at 4 k-points) to 82 s (bands at 80 k-points) on 16 vCPUs (Intel Xeon), summing to 4.2 min.", "Gaussian-process model of a hybrid's correction to the bands, 3 runs: 2 s each on 4 vCPUs (AMD EPYC), summing to 6 s.", "HSE06+SOC single point with band energies, 3 runs (48 atoms, 8 k-points, light settings): from 78 s (bands at 12 k-points) to 5.2 min (bands at 9 k-points) on 32 vCPUs, summing to 9.7 min.", "r²SCAN+SOC single point with band energies, 4 runs (48 atoms, 24 k-points): from 79 s (bands at 65 k-points) to 4.6 min (bands at 66 k-points) on 16 vCPUs (Intel Xeon), summing to 11 min.", "BoltzTraP2, band interpolation and Boltzmann transport, 3 runs (48 atoms, 27 bands): from 24 s to 35 s (both of those: 375 irreducible k-points) on 4 vCPUs (AMD EPYC), summing to 88 s.", "BoltzTraP2, band interpolation and search for valleys (48 atoms, 27 bands, 120 irreducible k-points): 4 s on 4 vCPUs (AMD EPYC).", "Together these used 9.4 vCPU-hours."]}}